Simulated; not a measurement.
{"property": "hyperfine couplings of a paramagnetic defect, as ESR and ENDOR would see them", "host": "zinc-blende GaP", "formula": "GaP", "defect": "Ga on a site of P", "symbol": "Ga_P", "charge": -1, "spin_S": "1/2", "method": "Every coupling is calculated by DFT, and not measured, in the plane-wave PAW program VASP 6.6.1 (a patched build), with the tensors as in Szász, Hornos, Marsman and Gali (Phys. Rev. B 88, 075202). Each is under its method's name: the screened hybrid HSE06; DD-PBE0, an unscreened hybrid with a share of 1/ε∞ = 0.107 of exact exchange (with ε∞ from r²SCAN in our DFT code); the meta-GGA r²SCAN; or the GGA PBEsol. With less exact exchange a trapped carrier tends to spread further. The cell has 216 sites, on r²SCAN's lattice from our DFT code, with one mean-value k-point, a cutoff of 280 eV and the PAW files Ga_GW and P_GW. The starting structure and the spin came from an earlier search over sites, shapes and spins, in r²SCAN and HSE06 in our DFT code. HSE06 relaxed it at that spin, aiming at forces under 0.05 eV/Å. Each method was then made self-consistent at that one structure and spin, from HSE06's orbitals. To show the one k-point's error, which is probably smaller in the hybrids, PBEsol was also run on a 2×2×2 Monkhorst–Pack mesh. It leaves out the frozen core's polarisation at Ga and P. No quadrupole coupling is given for Ga, as the field gradient there depends too much on the PAW file or on spin–orbit coupling. The calculation is scalar-relativistic, with no spin–orbit coupling, and so has no g shift and no orbital term. It has no vibrations either. Nuclear spins, moments and abundances are from EasySpin's table, after Stone (IAEA INDC(NDS)-0658 and 0650).", "lab_check": "For nuclei other than transition-metal guests' own, the method passed its check against 73 measured couplings of 45 centres: HSE06's median error in a coupling's size was 7%, with 65 within 30%. DD-PBE0's was 7%, r²SCAN's 10% and PBEsol's 19%. HSE06's median error in 16 measured quadrupole couplings' sizes was 8%, and 58 of 71 centres had the point group of their source's model. Signs weren't checked, and many of the measured values were read from abstracts or from others' tables. Another 8 measured centres have no finished calculation.", "known_error": "In tests in HSE06 on a few centres, the largest coupling of the atom with the most spin changed by up to 7% in a cell twice as large (5 centres, in SiC, AlN, Si₃N₄ and HfO₂), by up to 3% with a higher cutoff and finer grids (9 centres), and by under 1% when relaxed further (10). In the first two of those tests, weaker couplings changed by up to 11% and 6%. All of those were at the Γ point. For five more centres in smaller cells of InGaZnO₄, In₂O₃ and ZnO, three of them at a mean-value point, the higher cutoff and finer grids changed none by over 4%. In narrower gaps the spin reaches further, and the errors are larger: for Se⁺ in Si, in PBEsol, 512 sites on a mesh changed the nearest Si's coupling by about 20%, and a weaker one by over a factor of two. Each PAW file was tested on a few small radicals or free ions, against all-electron X2C in PySCF in the same functional, with the coupling's operator by our own code. Each isotope below has VASP's error in a for the worst test with s-like spin, and for the worst with pure p or d spin, whose a comes from polarisation alone, where there was such a test. Those errors are percentages of the all-electron HSE06 value, and a positive one lies on the side away from zero. With p or d spin, much of r²SCAN's and PBEsol's difference from HSE06 in a is this error in the core's treatment, so b and the atoms' spins compare the functionals more fairly. The field gradients weren't tested in that way. Quadrupole couplings of B, Zn, Ga, Ge and In may be somewhat off. Searching 47 defects again, with three times the random moves, found a state that was over 0.1 eV lower at 5 of their 154 stable charges (3%), all in oxides.", "definitions": "Couplings are for H = S·A·I, with the state's whole spin S, and include the sign of the isotope's magnetic moment. The isotropic part a is the contact term. The axial part b is half of the dipolar principal value of largest size, so an axial tensor has a + 2b along its axis and a − b across it. At g = 2, 28.0 MHz splits a line by 1 mT. Vzz is the electric field gradient's principal value of largest size, and η is |Vxx − Vyy|/|Vzz|. In the methods other than HSE06, b and Vzz are from the principal values whose axes lie nearest to HSE06's. An atom's spin is the net spin, in electrons, of all the space that is nearer to it than to any other atom, so a vacancy's is shared among its neighbours. The parts by angular momentum are those within its PAW sphere, which misses much of a diffuse orbital and can take in some of a neighbour's. Places are in Å from the defect's middle. They and the axes are in the Cartesian frame of the primitive cell below. A small v is a vacancy.", "structure_in_HSE06": {"in_words": "One Ga lies on a 4-fold site of P, with 4 Ga at 2.35 to 2.52 Å.", "atoms_as_element_x_y_z_spin": ["Ga 0.00 0.00 0.00 0.26", "Ga 1.43 -1.31 1.32 0.01", "Ga -1.29 -1.30 -1.48 0.03", "Ga -1.29 1.50 1.30 0.03", "Ga 1.41 1.49 -1.46 0.26"]}, "spin_on_all_atoms_by_element": {"HSE06": {"Ga": 0.67, "P": 0.33}, "DD-PBE0": {"Ga": 0.64, "P": 0.36}, "r²SCAN": {"Ga": 0.64, "P": 0.36}, "PBEsol": {"Ga": 0.6, "P": 0.4}, "PBEsol on the mesh": {"Ga": 0.61, "P": 0.39}}, "isotopes": {"⁶⁹Ga": {"I": "3/2", "γ/2π_MHz/T": 10.248, "Q_barn": 0.171, "natural_abundance_percent": 60.108, "tests_on_radicals": {"with s-like spin": {"all_electron_a_in_HSE06_MHz": 1783, "VASP's_error_percent": {"HSE06": 1, "r²SCAN": -4, "PBEsol": 1}}, "with pure p spin": {"all_electron_a_in_HSE06_MHz": -310, "VASP's_error_percent": {"HSE06": 6, "r²SCAN": 39, "PBEsol": 2}}, "VASP's_error_in_b_in_HSE06_percent": 3}}, "³¹P": {"I": "1/2", "γ/2π_MHz/T": 17.251, "natural_abundance_percent": 100.0, "tests_on_radicals": {"with s-like spin": {"all_electron_a_in_HSE06_MHz": 1159, "VASP's_error_percent": {"HSE06": 2, "r²SCAN": -4, "PBEsol": 3}}, "with pure p spin": {"all_electron_a_in_HSE06_MHz": 131, "VASP's_error_percent": {"HSE06": 14, "r²SCAN": -21, "PBEsol": 31}}, "VASP's_error_in_b_in_HSE06_percent": -1}}}, "about_the_shells": "No symmetry was imposed on the runs. The approximate point group has those of the crystal's operations that keep the nearby atoms within 0.07 Å (0.2 Å in a flexible network, if its bonds match), and the main spins and their couplings within 15%, in HSE06 or on a mesh if one was run. Spins and tensors are averaged over it, since the supercell and its k-point often have less symmetry than the defect. Where they split like nuclei by more than that, the group found is too low. A shell is the nuclei of one element that lie about as far from the defect's middle and whose principal values match within about 5% of the largest, by symmetry or by chance. Its values are their mean, and its place, neighbours and axis are those of one of them. Only the defect's own atoms, those with the most spin and the most strongly coupled are given, and none that lies nearly as close to the defect's image in the next cell. The values are for one frozen structure, whose spin can be gathered on fewer atoms than ESR finds. A real centre that hops or tunnels between like distortions shows their average, and one on another of the host's sites may differ.", "approximate_point_group": "Cs", "shells": [{"nucleus": "⁶⁹Ga", "count": 1, "role": "the defect's own and the one with the most spin in HSE06", "place_Å": "0.00 0.00 0.00", "neighbours": "4 Ga at 2.35 to 2.52 Å", "spin_on_each_atom": {"HSE06": 0.264, "DD-PBE0": 0.248, "r²SCAN": 0.251, "PBEsol": 0.223, "PBEsol on the mesh": 0.226}, "spin_in_its_sphere_in_HSE06": {"s": 0.001, "p": 0.225, "d": 0.014}, "isotropic_a_MHz": {"DD-PBE0": -48.2, "PBEsol": -7.06, "PBEsol on the mesh": -7.36}, "axial_b_MHz": {"HSE06": 86.0, "DD-PBE0": 81.5, "r²SCAN": 85.5, "PBEsol": 73.0, "PBEsol on the mesh": 71.8}, "principal_values_in_HSE06_MHz": [-152, -152, 106], "axis_of_b_in_HSE06": "0.73 0.48 -0.48"}, {"nucleus": "⁶⁹Ga", "count": 1, "place_Å": "1.41 1.49 -1.46", "from_the_nearest_atom_with_the_most_spin_Å": 2.52, "neighbours": "3 P at 2.35 to 2.37 Å and 1 Ga at 2.52 Å", "spin_on_each_atom": {"HSE06": 0.258, "DD-PBE0": 0.235, "r²SCAN": 0.24, "PBEsol": 0.205, "PBEsol on the mesh": 0.207}, "spin_in_its_sphere_in_HSE06": {"s": 0.044, "p": 0.189, "d": 0.013}, "isotropic_a_MHz": {"HSE06": 626, "DD-PBE0": 567, "r²SCAN": 543, "PBEsol": 503, "PBEsol on the mesh": 510}, "axial_b_MHz": {"HSE06": 79.1, "DD-PBE0": 71.9, "r²SCAN": 76.1, "PBEsol": 61.6, "PBEsol on the mesh": 62.1}, "principal_values_in_HSE06_MHz": [784, 548, 546], "axis_of_b_in_HSE06": "-0.58 -0.58 0.58"}, {"nucleus": "³¹P", "count": 2, "place_Å": "2.75 0.04 -2.77", "from_the_nearest_atom_with_the_most_spin_Å": 3.9, "neighbours": "4 Ga at 2.36 to 2.37 Å", "spin_on_each_atom": {"HSE06": 0.053, "DD-PBE0": 0.054, "r²SCAN": 0.054, "PBEsol": 0.053, "PBEsol on the mesh": 0.051}, "spin_in_its_sphere_in_HSE06": {"s": 0.004, "p": 0.026, "d": 0.002}, "isotropic_a_MHz": {"HSE06": 63.8, "DD-PBE0": 59.1, "r²SCAN": 73.9, "PBEsol": 56.2, "PBEsol on the mesh": 58.4}, "axial_b_MHz": {"HSE06": 18.5, "DD-PBE0": 18.8, "r²SCAN": 18.6, "PBEsol": 18.5, "PBEsol on the mesh": 17.1}, "principal_values_in_HSE06_MHz": [101, 46.5, 44.1], "axis_of_b_in_HSE06": "0.71 -0.19 -0.68"}, {"nucleus": "³¹P", "count": 2, "place_Å": "-2.67 0.09 2.67", "from_the_nearest_atom_with_the_most_spin_Å": 3.78, "neighbours": "4 Ga at 2.35 to 2.41 Å", "spin_on_each_atom": {"HSE06": 0.042, "DD-PBE0": 0.044, "r²SCAN": 0.046, "PBEsol": 0.046, "PBEsol on the mesh": 0.043}, "spin_in_its_sphere_in_HSE06": {"s": 0.004, "p": 0.024, "d": 0.001}, "isotropic_a_MHz": {"HSE06": 64.7, "DD-PBE0": 59.9, "r²SCAN": 75.2, "PBEsol": 57.7, "PBEsol on the mesh": 61.0}, "axial_b_MHz": {"HSE06": 15.4, "DD-PBE0": 16.2, "r²SCAN": 16.5, "PBEsol": 17.0, "PBEsol on the mesh": 15.3}, "principal_values_in_HSE06_MHz": [95.5, 50.0, 48.7], "axis_of_b_in_HSE06": "0.67 0.40 -0.63"}, {"nucleus": "⁶⁹Ga", "count": 2, "place_Å": "-1.29 -1.30 -1.48", "from_the_nearest_atom_with_the_most_spin_Å": 2.36, "neighbours": "1 Ga at 2.36 Å and 3 P at 2.36 to 2.40 Å", "spin_on_each_atom": {"HSE06": 0.033, "DD-PBE0": 0.034, "r²SCAN": 0.032, "PBEsol": 0.034, "PBEsol on the mesh": 0.034}, "spin_in_its_sphere_in_HSE06": {"s": 0.005, "p": 0.019, "d": 0.007}, "isotropic_a_MHz": {"HSE06": 68.4, "DD-PBE0": 66.6, "r²SCAN": 73.5, "PBEsol": 63.6, "PBEsol on the mesh": 62.3}, "axial_b_MHz": {"HSE06": 10.5, "DD-PBE0": 10.2, "r²SCAN": 10.7, "PBEsol": 9.35, "PBEsol on the mesh": 9.25}, "principal_values_in_HSE06_MHz": [89.4, 59.9, 55.9], "axis_of_b_in_HSE06": "0.46 0.52 0.72"}, {"nucleus": "³¹P", "count": 1, "place_Å": "0.01 2.81 -2.80", "from_the_nearest_atom_with_the_most_spin_Å": 3.97, "neighbours": "4 Ga at 2.35 to 2.37 Å", "spin_on_each_atom": {"HSE06": 0.034, "DD-PBE0": 0.034, "r²SCAN": 0.034, "PBEsol": 0.032, "PBEsol on the mesh": 0.035}, "spin_in_its_sphere_in_HSE06": {"s": 0.002, "p": 0.016, "d": 0.002}, "isotropic_a_MHz": {"HSE06": 37.7, "DD-PBE0": 33.8, "r²SCAN": 44.2, "PBEsol": 30.6, "PBEsol on the mesh": 32.2}, "axial_b_MHz": {"HSE06": 12.0, "DD-PBE0": 11.7, "r²SCAN": 11.8, "PBEsol": 10.9, "PBEsol on the mesh": 12.1}, "principal_values_in_HSE06_MHz": [61.8, 26.9, 24.6], "axis_of_b_in_HSE06": "0.10 -0.70 0.70"}, {"nucleus": "⁶⁹Ga", "count": 2, "place_Å": "4.12 4.15 -1.40", "from_the_nearest_atom_with_the_most_spin_Å": 6.01, "neighbours": "4 P at 2.36 Å", "spin_on_each_atom": {"HSE06": 0.017, "DD-PBE0": 0.017, "r²SCAN": 0.017, "PBEsol": 0.018, "PBEsol on the mesh": 0.018}, "spin_in_its_sphere_in_HSE06": {"s": 0.003, "p": 0.011, "d": 0.004}, "isotropic_a_MHz": {"HSE06": 48.2, "DD-PBE0": 47.6, "r²SCAN": 48.0, "PBEsol": 47.2, "PBEsol on the mesh": 57.6}, "axial_b_MHz": {"HSE06": 5.62, "DD-PBE0": 5.61, "r²SCAN": 5.83, "PBEsol": 5.53, "PBEsol on the mesh": 5.38}, "principal_values_in_HSE06_MHz": [59.4, 43.0, 42.1], "axis_of_b_in_HSE06": "-0.54 -0.52 0.66"}, {"nucleus": "⁶⁹Ga", "count": 1, "place_Å": "1.43 -1.31 1.32", "from_the_nearest_atom_with_the_most_spin_Å": 2.35, "neighbours": "1 Ga at 2.35 Å and 3 P at 2.37 to 2.38 Å", "spin_on_each_atom": {"HSE06": 0.005, "DD-PBE0": 0.005, "r²SCAN": 0.004, "PBEsol": 0.006, "PBEsol on the mesh": 0.008}, "spin_in_its_sphere_in_HSE06": {"s": -0.004, "p": -0.003, "d": 0.006}, "isotropic_a_MHz": {"HSE06": -56.1, "DD-PBE0": -53.9, "r²SCAN": -42.9, "PBEsol": -48.0, "PBEsol on the mesh": -42.3}, "axial_b_MHz": {"HSE06": -0.93, "DD-PBE0": -0.39, "r²SCAN": -0.9, "PBEsol": 0.17, "PBEsol on the mesh": -0.25}, "principal_values_in_HSE06_MHz": [-57.9, -56.0, -54.3]}], "agreement_between_methods": {"about": "Each is against HSE06. The overlap is 1 − Σ|s − s′|/Σ(|s| + |s′|) over all atoms, and is 1 where their spins are the same. The counts and the mean are over the shells above that have a principal value of 5 MHz or more in HSE06, and the mean is of the changes' sizes, in the principal value whose axis lies nearest to that of HSE06's largest.", "DD-PBE0": {"overlap_of_the_atoms'_spins": 0.96, "shells_with_the_same_sign_of_a": "8 of 8", "same_strongest_shell": true, "mean_change_in_the_largest_principal_value_percent": 6}, "r²SCAN": {"overlap_of_the_atoms'_spins": 0.96, "shells_with_the_same_sign_of_a": "8 of 8", "same_strongest_shell": true, "mean_change_in_the_largest_principal_value_percent": 11}, "PBEsol": {"overlap_of_the_atoms'_spins": 0.9, "shells_with_the_same_sign_of_a": "8 of 8", "same_strongest_shell": true, "mean_change_in_the_largest_principal_value_percent": 15}}, "host_crystal": {"space_group": "F-43m", "primitive_cell_Å": ["2.7260 -2.7260 0.0000", "-2.7260 0.0000 -2.7260", "2.7260 2.7260 0.0000"], "supercell_matrix": [[-3, -6, -3], [-3, 0, 3], [-3, 0, -3]], "nearest_image_Å": 16.4}, "run_times": ["a rough start in PBEsol or PBEsol+U, an HSE06 relaxation, and the couplings in HSE06 and then in the three other methods, and in PBEsol on a mesh, in VASP (216 atoms): 4,852 s on 32 vCPUs (Intel Xeon)."]}